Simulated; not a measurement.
{"formula": "TmOI", "space_group": "P4/nmm", "property": "point defect", "of": {"defect": "Te on I's site"}, "method": {"name": "HSE06 supercell at one k-point, with the atoms held where r²SCAN+rVV10 left them after a search in PBEsol, and corrected for its size", "program": "VASP 6.6.1, with our DFT code for the band gap and the permittivities, and pydefect 0.10.1 for the correction"}, "notes": ["Charges from +3 to −1 were calculated, in a supercell of 48 atoms whose images lie 10.9 Å apart. There, at one mean-value k-point, away from Γ, VASP relaxed 15 defect structures with PBEsol, and then, with r²SCAN+rVV10, the best at each charge that the defect held. A relaxation stops, often at its first step in the second functional, once it is predicted to gain under 4 meV more in the first or 8 meV in the second, and that gain is counted. One that runs out of steps may have up to 50 meV left. The size correction (after Kumagai and Oba) uses a static permittivity of 5.8 to 15.6 by axis.", "Only the nearest neighbours are listed, so longer bonds may be left out.", "The remaining notes are on the crystal's structure and ground state.", "Tm is calculated as trivalent, with its 4f electrons held in the core, so their moment and levels are left out. Its PAW file is pslibrary's, regenerated with an added f projector that was set by agreement with VASP.", "Tm's empty 4f level may really lie below the conduction band, and narrow the gap.", "The gap in r²SCAN+rVV10 is usually too narrow, unless a real 4f level lies inside it.", "With spin–orbit coupling a gap in r²SCAN+rVV10 is usually too narrow, so it needn't be nearer the real one than the gap without.", "The ground state's values with spin–orbit coupling are our DFT code's without it, plus the changes that VASP finds in r²SCAN, since our DFT code can't add it with our PAW files that hold 4f electrons in the core."], "caution": "Some of these results are doubtful; see the notes after them.", "values": {"host_band_gap_eV": 4.27, "stable_charges": [3, 2, 1, 0, -1], "transition_levels": [{"charges": "+3/+2", "above_valence_band_eV": 0.13, "below_conduction_band_eV": 4.14}, {"charges": "+2/+1", "above_valence_band_eV": 0.17, "below_conduction_band_eV": 4.1}, {"charges": "+1/0", "above_valence_band_eV": 1.13, "below_conduction_band_eV": 3.14}, {"charges": "0/-1", "above_valence_band_eV": 1.31, "below_conduction_band_eV": 2.96}]}, "structure": {"origin_choice": 2, "cell": {"a": 3.85, "c": 9.156}, "sites": [["Tm", "2c", 0.25, 0.25, 0.1155], ["O", "2a", 0.75, 0.25, 0], ["I", "2c", 0.25, 0.25, 0.6786]], "relaxed_in": "r²SCAN+rVV10", "starting_structure": "a measured one from the Crystallography Open Database"}, "ground_state": {"method": "r²SCAN+rVV10", "program": "our DFT code", "energy_above_hull_meV_per_atom": 0, "magnetic_order_without_4f_moments": "none"}, "notes_on_the_results": {"notes": ["VASP then ran HSE06 on five of the defect's structures and on the perfect cell, with the atoms held. Those are the states that were stable in r²SCAN or might become so, and the hybrid hasn't tested any other charge. The valence-band top is the perfect cell's highest level, moved by r²SCAN's step from its k-point to the true top, and the gap of 4.3 eV is HSE06's by our DFT code. These values leave out spin–orbit coupling, which narrows the ground state's gap by 0.22 eV. The 4f electrons of Tm are held in the core, so any band edge, level or trapping that they would bring is left out.", "As the Fermi level rises through the gap, the defect's charge goes from +3 to +2, then +1, then 0, then −1. (+3/+2) lies 0.13 eV above the valence-band top and 4.14 eV below the conduction-band bottom. (+2/+1) lies 0.17 eV above the valence-band top and 4.10 eV below the conduction-band bottom. (+1/0) lies 1.13 eV above the valence-band top and 3.14 eV below the conduction-band bottom. (0/−1) lies 1.31 eV above the valence-band top and 2.96 eV below the conduction-band bottom.", "Counting from the valence-band top, the study from r²SCAN+rVV10's energies, in the same gap, has (+2/+1) at 0.24 eV; (+1/0) at 0.94 eV; (0/−1) at 1.35 eV.", "At a charge of −1, it has 5 Tm at 3.20 to 3.95 Å, 4 O at 3.51 Å and 4 I at 3.89 Å, where I had 5 Tm at 3.31 to 4.00 Å, 4 O at 3.52 Å and 4 I at 3.85 Å. At a charge of 0, with one unpaired electron and 58% of the atoms' spin on one Te, it has 5 Tm at 3.33 to 4.12 Å, 4 O at 3.60 to 3.64 Å and 4 I at 3.67 to 3.89 Å, where I had 5 Tm at 3.31 to 4.00 Å, 4 O at 3.52 Å and 4 I at 3.85 Å. At a charge of +1, it has 4 I at 3.08 to 3.87 Å, 4 Tm at 3.46 Å and 2 O at 3.71 Å, where I had 5 Tm at 3.31 to 4.00 Å, 4 O at 3.52 Å and 4 I at 3.85 Å (of which 1 Tm is now 4.29 Å away and 2 O are now 3.78 Å away), and 2 I atoms have moved 0.8 Å towards the defect's site. At a charge of +2, with one unpaired electron and 63% of the atoms' spin on one Te, it has 4 I at 3.05 to 3.64 Å and 4 Tm at 3.61 Å, where I had 5 Tm at 3.31 to 4.00 Å, 4 O at 3.52 Å and 4 I at 3.85 Å (of which 1 Tm is now 4.47 Å away and 4 O are now 3.87 to 3.91 Å away), and lies 0.4 Å off the site, and 2 I atoms have moved 0.8 to 0.9 Å towards the defect's site. At a charge of +3, it has 4 I at 3.01 to 3.07 Å and 4 Tm at 3.63 to 3.66 Å, where I had 5 Tm at 3.31 to 4.00 Å, 4 O at 3.52 Å and 4 I at 3.85 Å (of which 1 Tm is now 4.53 Å away and 4 O are now 3.93 Å away), and lies 0.4 Å off the site, and 4 I atoms have moved 0.8 to 0.9 Å towards the defect's site.", "That near the valence-band top, and at so high a charge, (+3/+2) and (+2/+1) may not lie in the gap at all, given the error of the correction for the cell's size.", "The charges +2 and 0 are stable by 0.09 eV at most, which is within this method's error, so they may not all be stable. In the study in r²SCAN, the last hole at a charge of +3 and +2 is bound hardly more deeply, if at all, than one that traps itself in the perfect crystal, which gains perhaps 0.25 eV with its self-interaction avoided. So it may belong or pass to the host, and those charges may not be stable. HSE06 often makes so wide a gap too narrow, by a few tenths of an eV or, in the widest, by over 2 eV, so levels may lie further from one edge or both than is given, and one just inside the true gap may be missed.", "The remaining notes are on the crystal's structure and ground state.", "Learned potentials relaxed some other structures of this formula and put them higher, and DFT didn't calculate them, so one may still be lower.", "The ground state's band edges weren't searched for again with spin–orbit coupling, so its gap with that may be too wide."], "on_the_method": {"known_error": "Only two deep acceptors' levels were checked, which were 0.06 and 0.13 eV deeper than measured."}}, "run_times": {"this_property": ["Our DFT code, r²SCAN single point, 2 runs (6 atoms): 8 s (294 k-points) and 10 s (72 k-points) on 4 vCPUs (Intel Xeon).", "Our DFT code, r²SCAN single point with band energies, 3 runs (6 atoms): from 6 s (72 k-points, bands at 13 k-points) to 8 s (72 k-points, bands at 65 k-points) on 4 vCPUs (Intel Xeon), summing to 20 s.", "Our DFT code, HSE06 single point with band energies (6 atoms, 36 k-points, bands at 1 k-point): 10 s on 16 vCPUs (AMD EPYC).", "Our DFT code, r²SCAN DFPT Γ-point phonons, permittivity and Born charges with their ground state (6 atoms, 72 k-points, 480-point k-mesh for the field's response in a reduced basis, 1,536-point k-mesh for the sum of the electric susceptibility): 11 min on 4 vCPUs (Intel Xeon).", "pydefect, finite-size charge corrections, 20 runs: 1 to 4 s each on 4 vCPUs, summing to 43 s.", "Its runs, timed or not, include those on the perfect crystal, and the semilocal search for the defect's structures."]}}